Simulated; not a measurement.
{"formula": "LiAgH2F8", "space_group": "P-1", "property": "electric field gradients and quadrupole couplings", "method": {"name": "r²SCAN+rVV10", "program": "dft", "known_error": "In our tests on 74 crystals, 83 quadrupole couplings of various elements lay typically 10% from the measured ones, and within 25% four times in five, though small ones can be far off."}, "notes": ["The gradients are for atoms at rest. Vzz is the tensor's principal value of largest size. A coupling is the size of eQVzz/h, for the isotope's tabulated quadrupole moment Q (Stone, IAEA, INDC(NDS)-0833, 2021). A site's number counts its element's sites in the structure's order.", "Our tests had no ²H.", "The remaining notes are on the crystal's structure and ground state.", "In our tests on oxides and fluorides of Cu or Ag that is beyond divalent, the gap in r²SCAN+rVV10 was typically 45 to 65% narrower than HSE06's, which may itself be too wide."], "caution": "Some of these results are doubtful; see the notes after them.", "values": {"sites": {"Li": {"Vzz_1e21_V_per_m2": -0.097, "asymmetry": 0.28, "Vzz_axis": "towards a neighbouring F", "isotope": "7Li", "quadrupole_coupling_size_MHz": 0.094, "highest_NQR_line_MHz": 0.048}, "Ag": {"Vzz_1e21_V_per_m2": -1.72, "asymmetry": 0.86}, "H": {"Vzz_1e21_V_per_m2": 4.06, "asymmetry": 0.02, "isotope": "2H", "quadrupole_coupling_size_MHz": 0.281, "highest_NQR_line_MHz": 0.212}, "F1": {"Vzz_1e21_V_per_m2": 29.5, "asymmetry": 0.11}, "F2": {"Vzz_1e21_V_per_m2": 29.8, "asymmetry": 0.11}, "F3": {"Vzz_1e21_V_per_m2": 30.5, "asymmetry": 0.11}, "F4": {"Vzz_1e21_V_per_m2": 23.2, "asymmetry": 0.09}}}, "structure": {"cell": {"a": 4.617, "b": 4.738, "c": 6.014, "alpha": 88.25, "beta": 88.53, "gamma": 88.62}, "sites": [["Li", "1a", 0, 0, 0], ["Ag", "1b", 0, 0, 0.5], ["H", "2i", 0.3154, 0.3605, 0.8125], ["F", "2i", 0.2, 0.8082, 0.7332], ["F", "2i", 0.2249, 0.8411, 0.2653], ["F", "2i", 0.2594, 0.3015, 0.5173], ["F", "2i", 0.277, 0.3061, 0.9621]], "relaxed_in": "r²SCAN+rVV10", "starting_structure": "a calculated one from the Alexandria database"}, "ground_state": {"method": "r²SCAN+rVV10", "program": "dft", "energy_above_hull_meV_per_atom": 28, "magnetic_order": "none"}, "notes_on_the_results": {"notes": ["Where the asymmetry is near 1, Vzz's sign and axis say little."]}, "run_times": {"this_property": ["r²SCAN+rVV10 single point with electric field gradients (12 atoms, 280 k-points): 9 s on 16 vCPUs (Intel Xeon)."]}}